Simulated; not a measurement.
{"formula": "NaAg3Br4", "space_group": "I-42m", "property": "orbital make-up of the electronic states", "method": {"name": "r²SCAN+rVV10, with Löwdin's projections of the states", "program": "our DFT code", "known_error": "In our tests on 61 crystals, our DFT code and VASP agreed within 0.05 eV on a centre and 1 point on a share nine times in ten, but another choice of orbitals often changes a share by 10 to 60% of itself, and typically moves a centre by 0.1 eV, or by 0.3 for an early metal's d and 0.7 for a metal's p."}, "notes": ["Our DFT code projects the states on free atoms' orbitals, made orthogonal by Löwdin's method, and our own script averages over energy, so counts and shares are approximate.", "A shell's centre is the mean energy of the middle 80% of its filled states, over all its element's atoms, and its marks are the means around their 10% and 90% points. Its count includes its share of the bonds, so a formally empty shell has one too.", "Energies are from the valence-band top, and states are counted down to −12 eV, or −17 for Br 4p. A shell may have gaps between its marks, so its centre is a mean and needn't be a level. Weight in a distant band can pull a mark far out, and the centre too.", "The shares of the highest filled and the lowest empty state are means over any states that are degenerate with them. Those within 0.3 eV can differ, since a flatter band nearby can outweigh that state.", "These states are calculated without spin–orbit coupling, which would split Br 4p.", "The remaining notes are on the crystal's structure and ground state.", "r²SCAN+rVV10 puts Cu's and Ag's filled d levels too high, so such a compound's gap is typically 1 to 2 eV too narrow, and can close."], "caution": "Some of these results are doubtful; see the notes after them.", "structure": {"cell": {"a": 6.29, "c": 12.408}, "sites": [["Na", "2a", 0, 0, 0], ["Ag", "2b", 0, 0, 0.5], ["Ag", "4d", 0, 0.5, 0.25], ["Br", "8i", 0.2427, 0.2427, 0.3714]], "relaxed_in": "r²SCAN+rVV10", "starting_structure": "a calculated one from the Alexandria database"}, "values": {"filled_shells": {"Ag 4d": {"electrons_per_atom": 9.9, "centre_eV": -2.19, "lower_mark_eV": -3.7, "upper_mark_eV": -0.7}, "Br 4p": {"electrons_per_atom": 5.6, "centre_eV": -2.58, "lower_mark_eV": -3.8, "upper_mark_eV": -0.6}}, "shares_within_0.3_eV_of_the_valence_band_top_percent": {"Br 4p": 54, "Ag 4d": 44, "the rest": 1}, "shares_within_0.3_eV_of_the_conduction_band_bottom_percent": {"Br 4p": 5, "Ag 4d": 1, "the rest": 94}, "shares_of_the_highest_filled_state_percent": {"Br 4p": 56, "Ag 4d": 43, "the rest": 1}, "shares_of_the_lowest_empty_state_percent": {"Br 4p": 2, "the rest": 98}}, "ground_state": {"method": "r²SCAN+rVV10", "program": "our DFT code", "energy_above_hull_meV_per_atom": 94, "magnetic_order": "none"}, "notes_on_the_results": {"notes": ["The rest of the states lies in shells that aren't named, such as most elements' outer s, or in no orbital, as between the atoms. At the conduction-band bottom it is so large that the named shells are a poor description. Most metals' empty p shells aren't projected on, so their neighbours' counts and shares take in part of that weight."]}, "run_times": {"this_property": ["Our DFT code, r²SCAN+rVV10 single point with density of states (8 atoms, 5×5×5 k-mesh, 10×10×10 k-mesh for the density of states): 25 s on 16 vCPUs (Intel Xeon)."]}}